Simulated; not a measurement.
{"formula": "(NH4)2B12H12", "space_group": "Fm-3", "property": "orbital make-up of the electronic states", "method": {"name": "r²SCAN+rVV10, with Löwdin's projections of the states", "program": "our DFT code", "known_error": "In our tests on 61 crystals, our DFT code and VASP agreed within 0.05 eV on a centre and 1 point on a share nine times in ten, but another choice of orbitals often changes a share by 10 to 60% of itself, and typically moves a centre by 0.1 eV, or by 0.3 for an early metal's d and 0.7 for a metal's p."}, "notes": ["Our DFT code projects the states on free atoms' orbitals, made orthogonal by Löwdin's method, and our own script averages over energy, so counts and shares are approximate.", "A shell's centre is the mean energy of the middle 80% of its filled states, over all its element's atoms, and its marks are the means around their 10% and 90% points. Its count includes its share of the bonds, so a formally empty shell has one too.", "What a shell has below the lowest energy that is counted, as in the 2s bands of N, O and F, is left out, so its count can be short.", "Energies are from the valence-band top, and states are counted down to −12 eV. A shell may have gaps between its marks, so its centre is a mean and needn't be a level. Weight in a distant band can pull a mark far out, and the centre too.", "The shares of the highest filled and the lowest empty state are means over any states that are degenerate with them. Those within 0.3 eV can differ, since a flatter band nearby can outweigh that state.", "The remaining notes are on the crystal's structure and ground state.", "In a crystal of molecules, the gap in r²SCAN+rVV10 was typically 35 to 45% narrower than by G₀W₀ in our tests."], "caution": "Some of these results are doubtful; see the notes after them.", "values": {"filled_shells": {"N 2p": {"electrons_per_atom": 4.2, "centre_eV": -7.44, "lower_mark_eV": -7.6, "upper_mark_eV": -6.3}, "H 1s": {"electrons_per_atom": 0.7, "centre_eV": -3.52, "lower_mark_eV": -7.7, "upper_mark_eV": -0.2}, "B 2p": {"electrons_per_atom": 2.4, "centre_eV": -1.97, "lower_mark_eV": -7.0, "upper_mark_eV": -0.1}}, "shares_within_0.3_eV_of_the_valence_band_top_percent": {"B 2p": 82, "H 1s": 16, "N 2p": 1, "the rest": 1}, "shares_within_0.3_eV_of_the_conduction_band_bottom_percent": {"H 1s": 43, "B 2p": 9, "the rest": 47}, "shares_of_the_highest_filled_state_percent": {"B 2p": 64, "H 1s": 35, "the rest": 1}, "shares_of_the_lowest_empty_state_percent": {"H 1s": 46, "B 2p": 7, "the rest": 46}}, "structure": {"cell": {"a": 10.742}, "sites": [["N", "8c", 0.25, 0.25, 0.25], ["H", "32f", 0.1949, 0.1949, 0.1949], ["H", "48h", 0, 0.1395, 0.2297], ["B", "48h", 0, 0.0823, 0.1341]], "relaxed_in": "r²SCAN+rVV10", "starting_structure": "a measured one from the Crystallography Open Database"}, "ground_state": {"method": "r²SCAN+rVV10", "program": "our DFT code", "energy_above_hull_meV_per_atom": 0, "magnetic_order": "none"}, "notes_on_the_results": {"notes": ["The rest of the states lies in shells that aren't named, such as most elements' outer s, or in no orbital, as between the atoms. At the conduction-band bottom it is so large that the named shells are a poor description."]}, "run_times": {"this_property": ["Our DFT code, r²SCAN+rVV10 single point with density of states (34 atoms, 4×4×4 k-mesh, 9×9×9 k-mesh for the density of states): 10 s on 16 vCPUs (AMD EPYC)."]}}